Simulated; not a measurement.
{"formula": "C9H11Cl3N2O3", "space_group": "P-1", "property": "spin–orbit splittings at the band edges", "method": {"name": "r²SCAN with spin–orbit coupling", "program": "dft", "known_error": "In our tests on 11 semiconductors with no atom heavier than tellurium, r²SCAN's split-off energies were typically 5% under the measured ones (in Carrier and Wei, arXiv:cond-mat/0403409), while its gaps are usually too narrow, and its spin splittings have had only one test against measurement (Sakano et al., arXiv:1205.3005)."}, "notes": ["The bands, and so the gap, were made self-consistent with spin–orbit coupling, with no atom moved.", "The crystal has an inversion, which with time reversal keeps every level twofold, so no band's spins are split.", "Coordinates of k are in the reciprocal axes of the conventional cell.", "The remaining notes are on the crystal's structure and ground state.", "In a crystal of molecules, the gap in r²SCAN+rVV10 was typically 35 to 45% narrower than by G₀W₀ in our tests."], "structure": {"cell": {"a": 8.081, "b": 8.478, "c": 9.45, "alpha": 102.07, "beta": 103.94, "gamma": 95.38}, "sites": [["C", "2i", 0.1521, 0.0649, 0.385], ["C", "2i", 0.1854, 0.2761, 0.9695], ["C", "2i", 0.2485, 0.119, 0.9968], ["C", "2i", 0.2722, 0.5167, 0.4939], ["C", "2i", 0.2715, 0.975, 0.3341], ["C", "2i", 0.2976, 0.7142, 0.74], ["C", "2i", 0.3181, 0.9964, 0.2025], ["C", "2i", 0.3374, 0.8531, 0.4052], ["C", "2i", 0.3473, 0.6869, 0.5923], ["H", "2i", 0.1321, 0.4961, 0.4732], ["H", "2i", 0.1576, 0.7032, 0.7186], ["H", "2i", 0.1622, 0.0162, 0.9138], ["H", "2i", 0.177, 0.8556, 0.5386], ["H", "2i", 0.3027, 0.4987, 0.3859], ["H", "2i", 0.3244, 0.4254, 0.5506], ["H", "2i", 0.341, 0.6226, 0.7998], ["H", "2i", 0.355, 0.8347, 0.8119], ["H", "2i", 0.3796, 0.1197, 0.9852], ["H", "2i", 0.4877, 0.7039, 0.6136], ["H", "2i", 0.4731, 0.8167, 0.2708], ["O", "2i", 0.2398, 0.1103, 0.1436], ["O", "2i", 0.418, 0.9191, 0.1452], ["O", "2i", 0.4563, 0.7761, 0.36], ["N", "2i", 0.0528, 0.1389, 0.4278], ["N", "2i", 0.2853, 0.814, 0.5169], ["Cl", "2i", 0.0214, 0.7134, -0.003], ["Cl", "2i", 0.1719, 0.274, 0.7784], ["Cl", "2i", 0.3308, 0.4496, 0.0894]], "relaxed_in": "r²SCAN+rVV10", "starting_structure": "a measured one from the Crystallography Open Database"}, "values": {"r²SCAN_gap_without_the_coupling_eV": 3.81, "r²SCAN_gap_with_the_coupling_eV": 3.82, "valence_top_at": "Γ", "conduction_bottom_at": "near k = (0.08, 0.33, −0.17)", "valence_spin_splitting_meV": 0, "valence_spin_splitting_coefficient_α_eV_Å": 0, "conduction_spin_splitting_meV": 0, "conduction_spin_splitting_coefficient_α_eV_Å": 0}, "ground_state": {"method": "r²SCAN+rVV10", "program": "dft", "energy_above_hull_meV_per_atom": 299, "magnetic_order": "none"}, "notes_on_the_results": {"notes": ["Without the coupling, neither edge is a threefold level that lies clear of the other bands, so no split-off energy is given.", "The remaining notes are on the crystal's structure and ground state.", "Its volume ends 9% smaller than in the measured structure from which it began. The calculation leaves out thermal and zero-point expansion."]}, "run_times": {"this_property": ["r²SCAN single point, 2 runs (56 atoms): 9 s (18 k-points) and 30 s (80 k-points) on 16 vCPUs (Intel Xeon).", "r²SCAN single point with band energies, 2 runs (56 atoms, 18 k-points): 11 s (bands at 22 k-points) and 47 s (bands at 97 k-points) on 16 vCPUs (Intel Xeon).", "r²SCAN+SOC single point with band energies (56 atoms, 18 k-points, with a search for the band edges over many further k-points): 35 s on 16 vCPUs (Intel Xeon).", "Together these used 35 vCPU-minutes."]}}